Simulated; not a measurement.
{"formula": "Sr2SnO2Se2", "space_group": "C2/m", "property": "band gap", "method": {"name": "HSE06, without phonons or spin–orbit coupling, but for the values that name the coupling", "program": "dft", "known_error": "In our tests on 150 semiconductors to which it gave 1 to 4 eV, HSE06 missed the measured gap by 0.3 eV on average, and was up to about 1 eV too narrow in ionic ones."}, "notes": ["HSE06's band edges were sought on its k-mesh, at points where the ground state's bands lie at or near their edges, and where its own levels pointed to a narrower gap. So a place that symmetry doesn't fix is usually taken from those bands, and is only rough.", "The change that spin–orbit coupling makes to the gap is from HSE06 made self-consistent with it.", "Coordinates of k are in the reciprocal axes of the conventional cell."], "values": {"band_gap_eV": 2.73, "gap_type": "indirect", "valence_top_at": "near k = (0, 0.43, 0)", "conduction_bottom_at": "Γ", "least_direct_gap_eV": 2.87, "least_direct_gap_at": "zone-boundary point k = (0.5, 0.5, 0)", "band_gap_with_spin_orbit_eV": 2.72, "least_direct_gap_with_spin_orbit_eV": 2.86}, "structure": {"cell": {"a": 12.192, "b": 3.949, "c": 7.311, "beta": 121.05}, "sites": [["Sr", "4i", 0.1924, 0, 0.7427], ["Sn", "2a", 0, 0, 0], ["O", "4i", 0.1818, 0, 0.0746], ["Se", "4i", 0.4458, 0, 0.6969]], "relaxed_in": "r²SCAN", "starting_structure": "a calculated one from the Alexandria database"}, "ground_state": {"method": "r²SCAN", "program": "dft", "energy_above_hull_meV_per_atom": 62, "band_gap_eV": 2.3, "band_gap_with_spin_orbit_eV": 2.29, "magnetic_order": "none"}, "run_times": {"this_property": ["HSE06 single point with band energies, 2 runs (7 atoms): 10 s (30 k-points, bands at 2 k-points) and 16 s (72 k-points, bands at 7 k-points) on 16 vCPUs (AMD EPYC).", "HSE06+SOC single point with band energies (7 atoms, 30 k-points, bands at 2 k-points): 62 s on 16 vCPUs (AMD EPYC).", "Together these used 23 vCPU-minutes."]}}